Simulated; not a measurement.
{"formula": "TiNbAu6", "space_group": "C2/m", "property": "magnetic ground state among collinear orders", "method": {"name": "r²SCAN", "program": "dft", "known_error": "On metals with no moment on V to Ni or in an f shell in our tests, it told rightly whether a magnet has a net moment or is an antiferromagnet in 4 of 7, gave moments to 7 of 18 that have no magnetic order, and made weak magnets' moments several times too large. Its competing phases and elements may have used any of our builds. Put on one zero, their energies agreed within 0.13 meV per atom in nine of ten, but about one magnetic run in fifty ended in another state."}, "notes": ["The moments are spins alone, and a site's is that within a sphere whose radius is about 0.4 of its atom's shortest bond.", "The values with spin–orbit coupling rest on a further run, with no atom moved and the spins started along c. All the others leave it out."], "caution": "Some of these results are doubtful; see the notes after them.", "values": {"magnetic_order": "antiferromagnetic", "kind_of_order_is_decided_in_this_method": true, "net_moment_μB_per_formula_unit": 0.0, "site_moments_μB": {"Ti": [0.63, -0.63], "Nb": [0.4, -0.4]}, "with_spin_orbit": {"sizes_of_spin_moments_μB": {"Ti": 0.54, "Nb": 0.32}}, "without_it_on_the_same_k_points": {"sizes_of_spin_moments_μB": {"Ti": 0.65, "Nb": 0.4}}, "list_of_orders": [{"order": "the ground state's order (spins opposed in none of the Nb–Ti pairs at 4.30 Å, all at 4.80 Å and all of the Ti–Ti pairs at 4.80 Å)", "energy_meV_per_magnetic_atom": -8.5}, {"order": "spins opposed in all of the Nb–Ti pairs at 4.30 Å, half at 4.80 Å and half of the Ti–Ti pairs at 4.80 Å (0.5 μB on Ti and 0.2 μB on Nb)", "energy_meV_per_magnetic_atom": -4.9}, {"order": "no moments", "energy_meV_per_magnetic_atom": 0}]}, "structure": {"cell": {"a": 8.652, "b": 4.285, "c": 8.647, "beta": 120.72}, "sites": [["Ti", "2a", 0, 0, 0], ["Nb", "2d", 0, 0.5, 0.5], ["Au", "4i", 0.1239, 0, 0.372], ["Au", "4i", 0.2492, 0, 0.7489], ["Au", "4i", 0.3742, 0, 0.1226]], "relaxed_in": "r²SCAN", "starting_structure": "a calculated one from the Alexandria database"}, "ground_state": {"method": "r²SCAN", "program": "dft", "energy_above_hull_meV_per_atom": 83}, "notes_on_the_results": {"notes": ["By their coarse meshes of k-points, the list's energies can be several meV off.", "Spins are parallel out to 4.28 Å, and opposed in all of the Nb–Ti pairs at 4.83 Å and in all of the Nb–Nb pairs at 4.83 Å. The spins form alternating (1 0 −1) layers, 3.8 Å apart. Only some starts reach its moments, and DFT often gives such a metal moments that the real one lacks, so this one's may not be real.", "This is the lowest state found from eight collinear starts. The list's distances and energies, per Ti or Nb atom, are from rougher runs with fewer k-points, on the structure relaxed from parallel spins. With the two compared states relaxed and with the full k-points, this state lies 11.2 meV per Ti or Nb atom below the state without moments."]}}